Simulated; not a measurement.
{"formula": "CoGe", "space_group": "C2/m", "property": "vacancy", "of": {"defect": "Co vacancy", "site": ["Co", "2c", 0, 0, 0.5], "charge": 0}, "method": {"name": "r²SCAN supercell, relaxed in a fixed cell", "program": "dft", "known_error": "In 25 pure metals the vacancy's energy was 0.3 eV from the measured one on average and up to 1.1 eV off; no alloy or metallic compound was checked, and of magnetic compounds only two oxides, whose O vacancies were 0.3 and 0.9 eV too high."}, "notes": ["It is in a supercell of 72 atoms that repeats every 9.9 Å.", "In the compound the chemical potential of Co is at most its element's, and wherever it is lower, the vacancy costs less by as much.", "An element's sites are numbered in the order in which the structure lists them.", "The remaining notes are on the crystal's structure and ground state.", "r²SCAN puts the magnetic metals Cr, Fe and Co too low in energy beside many of their compounds, so one that has been made can seem unstable, most of all where that element is among its competing phases."], "caution": "The crystal's structure or ground state is in some doubt; see the notes after the results.", "values": {"formation_energy_with_its_atom_put_in_its_element_eV": 0.47, "the_same_with_no_atom_moved_eV": 0.65, "element_as": "ferromagnetic fcc Co (space group Fm-3m, lower in r²SCAN than its usual form)", "change_of_net_moment_muB": 0.0}, "structure": {"cell": {"a": 11.608, "b": 3.715, "c": 4.873, "beta": 99.31}, "sites": [["Co", "2a", 0, 0, 0], ["Co", "2c", 0, 0, 0.5], ["Co", "4i", 0.1955, 0, 0.3253], ["Ge", "4i", 0.1838, 0, 0.8179], ["Ge", "4i", 0.4312, 0, 0.7197]], "relaxed_in": "r²SCAN", "starting_structure": "a calculated one from the Materials Project"}, "ground_state": {"method": "r²SCAN", "program": "dft", "energy_above_hull_meV_per_atom": 58, "magnetic_order": "none"}, "notes_on_the_results": {"notes": ["Of the sites that DFT relaxed, the cheapest is Co2.", "Relaxing moves the nearest atoms: 6 Ge by 0.05 Å inwards on average; 4 Co by between 0.07 Å inwards and 0.04 Å outwards.", "A learned potential (PET-OMat) gave DFT its first guesses, and found no other low minimum by pushing the atoms around this vacancy. Also relaxed: Co3, 0.02 eV higher (its largest move is Ge's 0.22 Å); Co1, 0.41 eV higher (its largest move is Co's 0.07 Å). Part of that comparison is only on the relaxation's coarser k-points.", "The remaining notes are on the crystal's structure and ground state.", "The crystal lies 58 meV per atom above another structure of this formula, one built by analogy with a form of NiGe, in space group Pnma."]}, "run_times": {"this_property": ["The learned potential PET-OMat, relaxations of a supercell with a vacancy (71 atoms, 3 defect positions): 52 s on 16 vCPUs (AMD EPYC).", "r²SCAN relaxation in a fixed cell, 5 runs (18 k-points): from 47 s (71 atoms, 4 steps) to 7.8 min (71 atoms, spin-polarised, 9 steps) on 16 vCPUs (AMD EPYC), summing to 12 min.", "r²SCAN single point, 11 runs: from 33 s (71 atoms, 18 k-points) to 3.8 min (71 atoms, 18 k-points, spin-polarised) on 16 vCPUs (AMD EPYC), summing to 24 min.", "r²SCAN single point (8 atoms, 162 k-points): 9 s on 4 vCPUs (AMD EPYC).", "r²SCAN single point (71 atoms, 160 k-points, spin-polarised): 8.0 min on 32 vCPUs (AMD EPYC).", "Together these used 14 vCPU-hours.", "Its runs, timed or not, include those on the perfect crystal, but not any shared ones behind its element's energy."]}}